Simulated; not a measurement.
{"formula": "Ag2NbV2S6", "space_group": "P-1", "property": "altermagnetism and spin splitting", "method": {"name": "r²SCAN", "program": "dft", "known_error": "Its classing of a given order agreed with a second analysis for all 137 antiferromagnets in our tests, so it is as sure as the calculated order and structure."}, "notes": ["The remaining notes are on the crystal's structure and ground state.", "r²SCAN can choose the wrong magnetic order, or give one to a crystal that really has none."], "caution": "The crystal's structure or ground state is in some doubt; see the notes after the results.", "values": {"is_altermagnet": false, "largest_spin_moment_within_a_sphere_μB": 1.71}, "structure": {"cell": {"a": 5.962, "b": 5.963, "c": 7.341, "alpha": 82.71, "beta": 74.25, "gamma": 60.03}, "sites": [["Ag", "2i", 0.2446, 0.2403, 0.4655], ["Nb", "1a", 0, 0, 0], ["V", "2i", 0.3445, 0.3537, 0.9975], ["S", "2i", 0.0759, 0.334, 0.8013], ["S", "2i", 0.2697, 0.0024, 0.1959], ["S", "2i", 0.4052, 0.6641, 0.7875]], "relaxed_in": "r²SCAN", "starting_structure": "a calculated one from the Alexandria database"}, "ground_state": {"method": "r²SCAN", "program": "dft", "energy_above_hull_meV_per_atom": 50, "magnetic_order": "antiferromagnetic"}, "notes_on_the_results": {"notes": ["In the calculated order, spins are parallel out to 3.13 Å, and opposed in all of the V–V pairs at 3.56 Å and in none at 3.66 Å. The real crystal's pattern can be another.", "It isn't an altermagnet, since a translation takes one spin's atoms to the other's, which makes the two spins' bands the same at every k-point. None of the orders that were searched is one.", "The remaining notes are on the crystal's structure and ground state.", "The crystal's relaxation began in space group C2/m with 11 atoms in the primitive cell, and didn't keep that symmetry.", "Calculated moments can open a gap as narrow as this crystal's in one that is really a metal, as r²SCAN's do in TaSe₂, though a real gap may also be wider."]}}